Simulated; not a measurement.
{"material": "amorphous GeO₂", "defect": "Nb in place of Ge", "method": "These results are calculated by density functional theory, in the hybrid HSE06 unless a key names another functional. The film is modelled by 6 periodic cells, with no surface, which were chosen from 11 for a low energy and a wide gap. First the learned potential PET-MAD-S 1.6 quenched them from the melt at about 60 K/ps, with springs to keep hot anions from pairing. r²SCAN then aged each by keeping whichever of over 100 local disturbances lowered it, and r²SCAN+rVV10 relaxed it to zero stress. Plain r²SCAN then relaxed its atoms once more. Each site is a random Ge atom of a cell. The film only relaxes about the defect, and isn't melted or annealed with it, so an impurity that was there during growth may be bonded otherwise. Our plane-wave PAW DFT code relaxed each charge at fixed volume and spin, first in r²SCAN (500 eV) from distorted starts and from the neighbouring charges' structures, and then in HSE06 (450 eV) from the best of those, at the k-point (¼, ¼, ¼), with Γ too for the band edges. Spin–orbit coupling and zero-point motion are left out. Charged cells have Kumagai and Oba's correction, and vertical levels that of Gake et al., both in our own code, with the film's dielectric constants from perturbation theory in r²SCAN, at Γ in one to three of its cells.", "known_error": "In our tests, mostly on vacancies, H and main-group guests in oxides and nitrides, a site's thermodynamic level in HSE06 moved by 0.05 eV in VASP at the same structures (root mean square), by 0.2 in a cell four times as large, and by 0.2 with 60% more starts, which moved a mean of six sites by 0.1. Most hardly moved, and a few by 1 eV or more. Those starts moved HSE06's vertical levels by 0.4 eV, and formation energies in both HSE06 and r²SCAN by 0.2, apart from two sites in Si₃N₄. Where we compared them, HSE06's gaps of such cells lay from about 1.5 eV under measured ones (SiO₂ and AlN) to about 1 over (Nb₂O₅), so whether a level near an edge is in a real film's gap isn't settled.", "check_against_measurements": "In HSE06, eleven vertical levels in amorphous oxides were 0.9 eV from measured absorption, photoemission and detrapping energies (root mean square), which misses our bar of 0.6, though an absorption also has the attraction that these leave out. The error in a change was 1.2 eV, against 2.1 for predicting none. HSE06's thermodynamic levels in two silicate glasses failed against redox potentials in melts: under 80% of pairs were in order, and changes were worse than predicting none. A melt compensates each charge and these cells don't, and the errors follow the defect's charge, by about 1 eV for each unit.", "definitions": "A level is the Fermi level at which two relaxed charges are equal in energy, whatever barrier lies between them. A vertical level keeps the atoms of its first charge, and has no attraction between electron and hole. Each method's edges are its own highest filled and lowest empty levels of the same cell with nothing added. They can be tail states, and they and the film's own traps can lie on the miscoordinated atoms that a fast quench leaves. U is the level at which a charge gains an electron less that at which it loses one. It is given only at sites where every carrier is on or beside the defect, and the spin on the Nb changes in both steps with no bond between anions made or broken, so its mean needn't be the difference of the mean levels. A carrier counts as spread if under about half of it lies in a sphere of 15 atoms' volume. So small a cell can't hold a shallow, hydrogen-like state. A state with no unpaired electron is spin-restricted. Each method has its own state of each charge, which is the lowest that it found, except that one with a spread carrier has to be 0.7 eV lower to count, and one with a carrier trapped elsewhere 0.5 eV. Charges that weren't tried can be lower, as the film itself can trap further carriers. A bond is any contact within 0.45 Å of the covalent radii's sum that no third atom bridges at over 80°. Formation energies have the Fermi level at the method's own valence edge, and exchange atoms with bcc Nb and Ge. They leave out what the glass itself gained, where undoing the defect shows a gain. If the Nb held all the change, its formal valence would be the charge plus 4. An atom's spin or share is that in its Voronoi cell.", "charges_tried": ["+1", "0", "−1"], "site": "3 of 6", "place_angstrom": [3.48, 6.62, 2.73], "bonds_of_the_Ge_that_was_there_in_r2scan": "O at 1.74, O at 1.75, O at 1.77, O at 1.77 Å", "the_host_cells_atoms_by_number_of_bonds_in_r2scan": {"Ge": {"4": 36}, "O": {"2": 72}}, "structure_before_relaxing_made_from_the_r2scan_host": {"lattice_angstrom": [[11.871, 0.337, -0.143], [0.337, 11.503, -0.163], [-0.143, -0.163, 11.832]], "positions_angstrom": {"Ge1": [6.49, 5.72, 2.57], "Ge2": [10.63, 5.95, 10.09], "Ge3": [8.64, 4.11, 6.23], "Ge4": [8.66, 0.97, 2.35], "Ge5": [1.53, 6.76, 9.7], "Ge6": [4.38, 7.47, 6.93], "Ge7": [0.75, 2.35, 8.6], "Ge8": [7.07, 1.89, 9.2], "Ge9": [2.0, 2.02, 1.75], "Ge10": [11.28, 3.76, 1.53], "Ge11": [10.43, 9.79, 6.23], "Ge12": [10.94, 9.11, 3.03], "Ge13": [4.74, 0.14, 9.96], "Ge14": [5.95, 2.52, 6.36], "Ge15": [2.96, 2.74, 10.77], "Ge16": [10.2, 1.43, 7.1], "Ge17": [7.87, 9.61, 2.32], "Ge18": [10.35, 2.69, 4.35], "Ge19": [2.46, -0.08, 8.07], "Ge20": [8.98, 5.79, 0.71], "Ge21": [9.36, 3.16, 10.89], "Ge22": [9.09, 7.11, 7.65], "Ge23": [11.99, 11.28, 1.02], "Ge24": [6.32, 7.17, 9.45], "Ge25": [1.17, 9.81, 10.39], "Ge26": [5.7, 9.36, 11.66], "Ge27": [5.48, 4.32, 10.56], "Ge28": [6.53, 2.87, 1.51], "Ge29": [1.08, 4.96, 7.02], "Ge30": [4.41, 2.28, 3.77], "Ge31": [5.75, 7.99, 4.33], "Ge32": [1.73, 9.08, 6.42], "Ge33": [0.99, 6.77, 4.46], "Ge34": [3.84, 4.47, 5.81], "Ge35": [3.2, 8.12, 0.17], "O36": [11.49, 7.48, 3.33], "O37": [11.06, 1.67, 5.58], "O38": [2.1, 1.61, 7.77], "O39": [6.76, 9.13, 3.55], "O40": [5.52, 8.43, 6.01], "O41": [2.46, 7.19, 1.43], "O42": [9.08, 2.77, 7.31], "O43": [4.82, 8.44, 0.72], "O44": [2.28, 10.72, 6.39], "O45": [10.09, 0.27, 1.73], "O46": [4.38, 3.99, 4.21], "O47": [9.88, 4.24, 5.01], "O48": [7.93, 7.46, 8.9], "O49": [0.08, 3.75, 7.76], "O50": [7.67, 6.58, 1.54], "O51": [3.05, 7.05, 10.5], "O52": [8.33, 4.36, -0.11], "O53": [6.54, 6.42, 4.16], "O54": [0.44, 5.8, 10.69], "O55": [4.79, 3.66, 7.03], "O56": [0.74, 8.33, 9.57], "O57": [7.11, 3.57, 5.57], "O58": [8.68, 1.9, 9.9], "O59": [10.59, 2.71, 0.29], "O60": [4.82, 10.84, 11.33], "O61": [4.43, 10.92, 8.32], "O62": [7.86, 1.84, 1.06], "O63": [2.23, 5.81, 3.68], "O64": [4.19, 7.98, 3.56], "O65": [1.06, 0.57, 1.58], "O66": [0.29, 6.03, 5.89], "O67": [5.19, 6.67, 8.23], "O68": [9.32, 8.48, 6.59], "O69": [6.66, 1.46, 7.54], "O70": [6.44, 0.49, 10.02], "O71": [2.78, 1.84, 3.31], "O72": [0.3, 9.51, 2.17], "O73": [10.33, 5.21, 1.71], "O74": [7.35, 9.62, 0.65], "O75": [1.84, 11.0, 9.33], "O76": [2.95, 8.32, 7.47], "O77": [11.46, 2.91, 3.05], "O78": [10.56, 6.72, 8.52], "O79": [6.13, 5.95, 10.69], "O80": [3.72, 4.3, 10.41], "O81": [9.85, 11.31, 6.92], "O82": [3.98, 1.7, 9.82], "O83": [1.92, 5.91, 8.23], "O84": [11.67, 10.81, 11.13], "O85": [1.7, 8.34, 4.85], "O86": [10.59, 10.02, 4.5], "O87": [3.21, 2.17, 0.51], "O88": [3.9, 6.21, 5.83], "O89": [6.46, 3.53, 9.34], "O90": [1.13, 3.53, 1.41], "O91": [9.57, 6.65, 11.31], "O92": [7.99, 11.25, 2.85], "O93": [11.98, 9.39, 6.93], "O94": [5.69, 3.48, 0.15], "O95": [11.3, 1.53, 8.46], "O96": [8.88, 1.99, 3.73], "O97": [5.07, 1.51, 5.2], "O98": [4.82, 5.72, 2.0], "O99": [5.89, 8.75, 10.04], "O100": [9.41, 8.8, 2.23], "O101": [2.19, 4.01, 6.08], "O102": [1.3, 2.78, 10.2], "O103": [5.44, 1.89, 2.43], "O104": [2.25, 9.48, 11.74], "O105": [10.28, 4.25, 9.87], "O106": [7.13, 4.12, 2.59], "O107": [8.41, 5.7, 6.88], "Nb108": [3.48, 6.62, 2.73]}}, "gap_in_hse06_ev": 5.15, "gap_in_r2scan_ev": 3.84, "levels": [{"charges": "+1/0", "above_valence_edge_in_hse06_ev": 4.47, "below_conduction_edge_in_hse06_ev": 0.68, "above_valence_edge_in_r2scan_ev": 3.61}, {"charges": "0/−1", "above_valence_edge_in_hse06_ev": 5.89, "below_conduction_edge_in_hse06_ev": -0.74, "notes_on_hse06": ["Here it lies above the conduction edge, so charge −1 is at best metastable."]}], "vertical_levels": [{"from_charge": "+1", "to_charge": "0", "above_valence_edge_in_hse06_ev": 5.39, "below_conduction_edge_in_hse06_ev": -0.24, "notes_on_hse06": ["Here it lies within the conduction band."]}, {"from_charge": "0", "to_charge": "+1", "above_valence_edge_in_hse06_ev": 3.3, "below_conduction_edge_in_hse06_ev": 1.85}, {"from_charge": "−1", "to_charge": "0", "above_valence_edge_in_hse06_ev": 4.85, "below_conduction_edge_in_hse06_ev": 0.29}], "u_by_charge_in_hse06_ev": {"0": 1.42}, "states_in_hse06": [{"charge": "+1", "unpaired_electrons": 0, "lowest_of_the_charges_tried_at_fermi_levels": "below 4.47 eV", "formation_energy_in_r2scan_ev": -5.49, "correction_included_in_hse06_ev": 0.38, "bonds_of_the_added_Nb": "O at 1.81, O at 1.83, O at 1.88, O at 1.90, O at 2.61 Å", "unpaired_electrons_tried_in_either_method": [0], "starts": {"HSE06": 1, "r²SCAN": 7}, "largest_force_ev_per_angstrom": 0.043, "relaxed_positions_of_atoms_that_moved_over_0.15_angstrom": {"Ge1": [6.74, 5.76, 2.61], "Ge33": [0.73, 6.75, 4.58], "O36": [11.25, 7.51, 3.46], "O39": [6.54, 9.25, 3.34], "O41": [2.62, 7.02, 1.43], "O46": [4.16, 4.13, 4.14], "O50": [7.81, 6.63, 1.54], "O53": [6.68, 6.56, 4.16], "O63": [1.89, 5.74, 3.74], "O64": [4.19, 7.82, 3.59], "O66": [0.11, 6.01, 6.03], "O97": [5.02, 1.68, 5.2], "O98": [5.05, 5.66, 2.09], "O103": [5.48, 2.05, 2.47], "O106": [7.33, 4.15, 2.64], "Nb108": [3.48, 6.32, 2.88]}}, {"charge": "0", "unpaired_electrons": 1, "carriers": "on or beside the defect", "lowest_of_the_charges_tried_at_fermi_levels": "above 4.47 eV", "formation_energy_in_r2scan_ev": -1.88, "bonds_of_the_added_Nb": "O at 1.89, O at 1.91, O at 1.92, O at 1.98, O at 2.57 Å", "atoms_with_most_spin": [{"atom": "Nb108", "spin": 0.76}], "unpaired_electrons_tried_in_either_method": [1], "starts": {"HSE06": 1, "r²SCAN": 7}, "largest_force_ev_per_angstrom": 0.03, "relaxed_positions_of_atoms_that_moved_over_0.15_angstrom": {"Ge1": [6.68, 5.73, 2.51], "Ge12": [10.79, 9.14, 3.1], "Ge17": [7.73, 9.66, 2.29], "Ge20": [9.13, 5.81, 0.7], "Ge31": [5.61, 7.93, 4.18], "Ge33": [0.74, 6.74, 4.57], "O36": [11.22, 7.5, 3.51], "O39": [6.43, 9.16, 3.3], "O40": [5.36, 8.45, 5.83], "O41": [2.56, 6.85, 1.16], "O46": [4.17, 4.09, 4.17], "O48": [7.97, 7.32, 8.95], "O50": [7.84, 6.62, 1.52], "O51": [3.12, 7.14, 10.37], "O63": [1.8, 5.65, 3.75], "O64": [4.08, 7.6, 3.42], "O66": [0.12, 6.02, 6.05], "O73": [10.47, 5.21, 1.67], "O80": [3.72, 4.26, 10.56], "O85": [1.59, 8.24, 4.9], "O91": [9.71, 6.67, 11.32], "O94": [5.88, 3.35, 0.05], "O96": [8.92, 1.88, 3.87], "O98": [5.08, 5.51, 1.86], "O100": [9.28, 8.87, 2.3], "O103": [5.47, 2.06, 2.44], "O106": [7.37, 4.14, 2.56], "Nb108": [3.34, 6.01, 2.66]}}, {"charge": "−1", "unpaired_electrons": 2, "carriers": "on or beside the defect", "correction_included_in_hse06_ev": 0.18, "bonds_of_the_added_Nb": "O at 1.96, O at 2.00, O at 2.04, O at 2.06, O at 2.46 Å", "atoms_with_most_spin": [{"atom": "Nb108", "spin": 1.47}], "other_minima": [{"uncorrected_energy_over_this_in_hse06_ev": -0.12, "unpaired_electrons": 2, "carriers": "some away from the defect"}, {"uncorrected_energy_over_this_in_hse06_ev": 0.4, "unpaired_electrons": 0}], "unpaired_electrons_tried_in_either_method": [0, 2], "starts": {"HSE06": 4, "r²SCAN": 13}, "largest_force_ev_per_angstrom": 0.023, "relaxed_positions_of_atoms_that_moved_over_0.15_angstrom": {"Ge1": [6.69, 5.73, 2.52], "Ge9": [2.04, 1.86, 1.76], "Ge12": [10.78, 9.14, 3.12], "Ge17": [7.71, 9.64, 2.29], "Ge20": [9.14, 5.83, 0.71], "Ge28": [6.68, 2.99, 1.52], "Ge31": [5.57, 7.86, 4.11], "Ge33": [0.76, 6.7, 4.55], "O36": [11.18, 7.52, 3.58], "O39": [6.47, 9.15, 3.36], "O40": [5.31, 8.42, 5.77], "O41": [2.43, 6.84, 1.21], "O46": [4.15, 4.07, 4.17], "O48": [7.94, 7.31, 8.94], "O50": [7.86, 6.65, 1.53], "O53": [6.67, 6.47, 4.1], "O63": [1.66, 5.53, 3.71], "O64": [4.14, 7.44, 3.29], "O66": [0.15, 6.07, 6.09], "O67": [5.24, 6.73, 8.08], "O68": [9.25, 8.57, 6.7], "O72": [0.2, 9.43, 2.25], "O73": [10.51, 5.23, 1.66], "O80": [3.72, 4.25, 10.59], "O85": [1.6, 8.23, 4.88], "O86": [10.48, 10.12, 4.56], "O87": [3.22, 1.99, 0.49], "O88": [3.7, 6.19, 5.85], "O90": [1.23, 3.41, 1.45], "O91": [9.71, 6.69, 11.32], "O94": [5.96, 3.26, -0.02], "O96": [8.93, 1.83, 3.89], "O98": [5.16, 5.32, 1.8], "O100": [9.29, 8.9, 2.27], "O103": [5.5, 2.09, 2.43], "O104": [2.21, 9.36, 11.83], "O106": [7.47, 4.15, 2.55], "O107": [8.51, 5.76, 6.77], "Nb108": [3.3, 5.73, 2.57]}}]}